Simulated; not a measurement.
{"formula": "SrPdAgGe2", "space_group": "I-4m2", "property": "surface energy and work function", "of": {"face": "(1 0 1)", "terminations": ["Sr, with Pd at 1.02 Å beneath it as cut", "Ag, with Ge at 0.53 Å beneath it as cut"]}, "method": {"name": "r²SCAN on a slab", "program": "dft", "known_error": "In our r²SCAN tests, work functions were 0.2 eV too low on average and up to 0.7 (37 faces of 16 crystals), and five elements' mean surface energies within 21% of measurement; compounds' are untested."}, "notes": ["The surface stress is rough: in our test on one face of a metal, it went from 0.8 to 1.9 N/m with the mesh and the thickness.", "The cut breaks 15.9 Sr–Ge (3.39 Å), 11.9 Sr–Ag (3.42 Å), 8.0 Pd–Ag (3.15 Å), 4.0 Ag–Ge (2.59 Å), 4.0 Pd–Ge (2.59 Å) and 4.0 Sr–Pd (3.42 Å) bonds per nm², for the two new faces together.", "The slab's two sides differ, so its energy and stress are their means, and any pair of numbers is in the order of the terminations.", "The slab is bare and stoichiometric. A learned potential (PET-OMat) chose its cut and starting positions, from which r²SCAN relaxed it, with its middle held. A reconstruction may have been missed, and no other thickness was tried."], "structure": {"cell": {"a": 4.452, "c": 10.378}, "sites": [["Sr", "2a", 0, 0, 0], ["Pd", "2c", 0, 0.5, 0.25], ["Ag", "2d", 0, 0.5, 0.75], ["Ge", "4e", 0, 0, 0.3785]], "relaxed_in": "r²SCAN", "starting_structure": "a calculated one from the Alexandria database", "slab": {"atoms": 20, "thickness_A": 16.4, "surface_cell": {"a": 4.45, "b": 6.07, "gamma": 111.5}}}, "values": {"mean_surface_energy_J_per_m2": 0.95, "work_function_eV": [2.1, 4.63], "mean_tensile_surface_stress_averaged_over_directions_N_per_m": 0.8, "outer_atoms_move_out_from_slab_middle_A": [{"Sr": -0.23}, {"Ag": -0.28}]}, "ground_state": {"method": "r²SCAN", "program": "dft", "energy_above_hull_meV_per_atom": 31, "magnetic_order": "none"}, "notes_on_the_results": {"notes": ["Another cut of this face gives 0.94 J/m², as the mean of its two sides."]}, "run_times": {"this_property": ["The learned potential PET-OMat, first guess at the structure, which DFT may not use (5 atoms): 7 s on 4 vCPUs (Intel Xeon).", "The learned potential PET-OMat, screening and relaxations of candidate slabs, 4 runs (at most 112 atoms): from 50 s (1 face) to 4.1 min (13 faces) on 16 vCPUs (AMD EPYC), summing to 7.1 min.", "r²SCAN relaxation in a fixed cell, 6 runs (cell with vacuum): from 64 s (30 atoms, 36 k-points, 4 steps) to 6.2 min (40 atoms, 30 k-points, 4 steps) on 16 vCPUs, summing to 17 min.", "r²SCAN single point, 9 runs: from 27 s (10 atoms, 1,053 k-points) to 2.5 min (40 atoms, 63 k-points, cell with vacuum) on 16 vCPUs, summing to 11 min.", "r²SCAN single point, 2 runs (5 atoms): 84 s (2,025 k-points) and 2.0 min (2,704 k-points) on 4 vCPUs.", "Together these used 9.4 vCPU-hours.", "These runs were for 6 cuts of its faces together."]}}